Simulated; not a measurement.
{"formula": "Fe2MnAl", "space_group": "I4mm", "property": "lattice thermal conductivity", "of": {"temperature_K": 600}, "method": {"name": "the phonons' Boltzmann equation by relaxation times, with three-phonon and isotope scattering but none by electrons or spins, and wave-like tunnelling between branches, on forces from r²SCAN", "program": "The DFT code and phono3py 4.13, with our own scripts for the force constants", "known_error": "In our tests near 300 K, some in PBEsol, crystals that were too anharmonic for this method or had imaginary modes came out at 0.3 to 4 times the measured value."}, "notes": ["The crystal is taken as perfectly ordered, and any mixing of its elements on one kind of site, as in a solid solution, would usually lower the conductivity, and greatly if their masses differ widely.", "Wavevectors q are in the reciprocal axes of the conventional cell.", "The remaining notes are on the crystal's structure and ground state.", "r²SCAN puts the magnetic metals Cr, Fe and Co too low in energy beside many of their compounds, so one that has been made can seem unstable, most of all where that element is among its competing phases.", "A non-collinear magnetic order, of which none was calculated, may be lower.", "r²SCAN can give a metal moments that are too large, or that the real one lacks, and can choose the wrong order."], "caution": "Some of these results are doubtful; see the notes after them.", "structure": {"cell": {"a": 3.622, "c": 7.716}, "sites": [["Fe", "4b", 0, 0.5, 0], ["Mn", "2a", 0, 0, 0.2472], ["Al", "2a", 0, 0, 0.7484]], "relaxed_in": "r²SCAN", "starting_structure": "a calculated one from the Materials Project"}, "values": {"conductivity_W_per_m_K": null}, "ground_state": {"method": "r²SCAN", "program": "dft", "energy_above_hull_meV_per_atom": 80, "magnetic_order": "antiferromagnetic"}, "notes_on_the_results": {"notes": ["The conductivity isn't settled, since the fitted force constants give imaginary phonons, among them one of 20i cm⁻¹ at q = (1/6, 1/6, 0) (in the Brillouin zone of I4mm), with 55% of its kinetic energy on Fe, 30% on Mn and 15% on Al, so the crystal may be unstable at 0 K in this method, though the fit's error can be as large in a soft mode.", "With the imaginary modes simply left out, phono3py gives 5.5 W/(m K) at 600 K, as a mean over directions, with principal values from 4.1 to 6.2. That is by relaxation times and tunnelling, and without four-phonon scattering. It may be far off, and counts as no value. In our test in DFT, five real crystals with modes of up to 110i cm⁻¹ came out at 0.3 to 1.9 times their measured conductivities.", "As calculated, the crystal has no gap, or one of under 0.1 eV. Heat that electrons carry, which is most of a good metal's, is left out, and so is their scattering of phonons. Heat that the spins carry is left out, and so is their scattering of phonons.", "A separate calculation of its harmonic spectrum, by frozen waves, found no imaginary mode at its own wavevectors.", "The remaining notes are on the crystal's structure and ground state.", "The crystal's structure is within 0.1 Å of space group I4/mmm.", "The crystal's relaxation began in space group Fm-3m with 4 atoms in the primitive cell, and didn't keep that symmetry.", "Another structure of this formula, one from the Materials Project in space group F-43m, lies 71 meV per atom below the crystal."]}, "run_times": {"this_property": ["Drawing of randomly displaced supercells: 1 s on 4 vCPUs (Intel Xeon).", "r²SCAN single point, 94 runs (spin-polarised): from 44 s (24 atoms, 45 k-points) to 8.7 min (40 atoms, 100 k-points) on 16 vCPUs, summing to 4.0 h.", "phono3py, harmonic phonons, after a fit of force constants to given forces (4 atoms, 4,046 q-points): 9 s on 16 vCPUs (AMD EPYC).", "phono3py, phonon Boltzmann transport by relaxation times with three-phonon scattering, after a fit of force constants to given forces (4 atoms, 4,046 q-points): 2.6 min on 16 vCPUs (AMD EPYC).", "Together these used 65 vCPU-hours."]}}